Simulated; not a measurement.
{"material": "amorphous Mg₁O₀.₈₆N₀.₁ on GaAs", "family": "amorphous insulators on silicon, germanium and other cubic channels", "design": {"channel": "GaAs", "host": "Mg", "guest": null, "share": 0.4, "nitrogen": 0.1}, "what": "one periodic stack of amorphous Mg₁O₀.₈₆N₀.₁ and GaAs(001), with two interfaces", "formula": "Ga48Mg88As40N10O85", "method": "A stack is periodic, with two abrupt interfaces on GaAs(001), and has no native oxide, interlayer, hydrogen or fixed charge. Both of the channel's faces end in Ga. The insulator has just enough extra anions to take the electrons of the faces' cut bonds. The insulator was melted and quenched between the faces by the learned potential PET-MAD, with every mass set to 25 u, under restraints that keep the channel whole, its back bonds free of anions, the anions apart and the film unpolarised. Then r²SCAN relaxed it for up to about eight steps at one k-point, with the channel's inner planes held, and lined up the two sides by the potentials at their atoms. The insulator's edges are medians over 6 cells of the glass alone, which PET-MAD quenched and r²SCAN relaxed. They are from PBE0 with 1/ε∞ of exact exchange, in one snapshot of PET-MAD's zero-point and 300 K vibrations. The channel's edges are HSE06's at r²SCAN's lattice, with the valence edge raised as spin–orbit coupling raises r²SCAN's. The code is our DFT code, but for the channel's lattice and spin–orbit shift and the glass's ε∞, which are VASP's.", "check_against_measurements": {"summary": "This method failed its check, against internal photoemission from one group on 12 channels and photoemission from seven groups on silicon. Between channels, a change in the insulator's conduction edge over the channel's valence edge was 0.68 eV off (root mean square), where 0.5 was allowed and predicting no change gives 0.70. A change of insulator was 0.69 eV off for electrons, against 0.64, and 0.87 for holes, against 0.92. Without silica, both were about twice as far off as predicting no change. Against internal photoemission, the conduction edges of insulators other than silica lay 0.5 eV too low on silicon, on average, and 0.5 eV too high on germanium. Barriers for holes were 0.7 eV too high on average, and Al₂O₃'s and HfO₂'s on silicon 0.9 to 2.3 eV too high. Nine of the alloy channels weren't compared, SiGe among them. The channel's gap, which the barrier for electrons subtracts, is unchecked, as are the density, the permittivity and the bonds.", "properties": {}}, "caveats": ["The potential feels no long-range field, and it sets where the ions near the interface end up, and so the interface's dipole. Melting eight pairs again in r²SCAN moved their mean barriers by up to 0.7 eV, and the standard errors leave that out.", "A stack has a gap if r²SCAN gives it over 0.3 eV at its one k-point. The others are averaged in, and the mean is unsound if they are the majority.", "By our own rule, a cell is partly crystallised if its cations' strongest Bragg peak is over half a perfect crystal's. Glassy ones have 0.15 to 0.4 of it, and some lie between.", "The hybrid's gaps of these glasses can miss those of real films by about 2 eV either way. Silica's is 9.9 eV against a measured 8.9 (Afanas'ev and Stesmans, 2000)."], "this_stack": {"electron_barrier_ev": 1.481, "hole_barrier_ev": 1.472, "r2scan_gap_at_one_k_point_ev": 1.272}, "mean_of_all_stacks": {"electron_barrier_ev": 1.201, "hole_barrier_ev": 1.752, "percent_with_a_gap": 90.0}, "partly_crystallised": false, "strongest_bragg_peak_of_the_cations": 0.199, "mean_atom_of_the_channel_faces": {"bonds_to_insulator_anions": 2.062, "bonds_to_insulator_cations": 0.375, "bonds_along_the_face": 0.0, "share_with_under_four_bonds": 0.0}, "largest_force_left_ev_angstrom": 0.032, "quench_ps": 13.8, "structure_from_learned_potential": {"lattice_angstrom": [[11.336, 0.0, 0.0], [0.0, 11.336, 0.0], [0.0, 0.0, 33.166]], "sites_fractional": [["Ga", 0.043, 0.0343, 0.4394], ["Ga", 0.2591, 0.2516, 0.4292], ["Ga", 0.0451, 0.5223, 0.4266], ["Ga", 0.2421, 0.7361, 0.4277], ["Ga", 0.5296, 0.0349, 0.4249], ["Ga", 0.7449, 0.2388, 0.4286], ["Ga", 0.5422, 0.5326, 0.4308], ["Ga", 0.7509, 0.7523, 0.4255], ["As", 0.1442, 0.3824, 0.3841], ["As", 0.3783, 0.1289, 0.3843], ["As", 0.1288, 0.8831, 0.3872], ["As", 0.3846, 0.6239, 0.3874], ["As", 0.6345, 0.3827, 0.3862], ["As", 0.8879, 0.1242, 0.388], ["As", 0.6312, 0.8831, 0.3835], ["As", 0.8806, 0.6203, 0.3874], ["Ga", 0.0037, 0.2537, 0.3435], ["Ga", 0.2514, 0.0004, 0.3419], ["Ga", 0.0044, 0.7562, 0.3434], ["Ga", 0.2608, 0.5072, 0.3408], ["Ga", 0.5038, 0.2572, 0.3425], ["Ga", 0.7592, 0.0077, 0.342], ["Ga", 0.5019, 0.7538, 0.3425], ["Ga", 0.7545, 0.502, 0.3415], ["As", 0.125, 0.125, 0.2991], ["As", 0.375, 0.375, 0.2991], ["As", 0.125, 0.625, 0.2991], ["As", 0.375, 0.875, 0.2991], ["As", 0.625, 0.125, 0.2991], ["As", 0.875, 0.375, 0.2991], ["As", 0.625, 0.625, 0.2991], ["As", 0.875, 0.875, 0.2991], ["Ga", 0.0, 0.0, 0.2564], ["Ga", 0.25, 0.25, 0.2564], ["Ga", 0.0, 0.5, 0.2564], ["Ga", 0.25, 0.75, 0.2564], ["Ga", 0.5, 0.0, 0.2564], ["Ga", 0.75, 0.25, 0.2564], ["Ga", 0.5, 0.5, 0.2564], ["Ga", 0.75, 0.75, 0.2564], ["As", 0.125, 0.375, 0.2136], ["As", 0.375, 0.125, 0.2136], ["As", 0.125, 0.875, 0.2136], ["As", 0.375, 0.625, 0.2136], ["As", 0.625, 0.375, 0.2136], ["As", 0.875, 0.125, 0.2136], ["As", 0.625, 0.875, 0.2136], ["As", 0.875, 0.625, 0.2136], ["Ga", 0.0, 0.25, 0.1709], ["Ga", 0.25, 0.0, 0.1709], ["Ga", 0.0, 0.75, 0.1709], ["Ga", 0.25, 0.5, 0.1709], ["Ga", 0.5, 0.25, 0.1709], ["Ga", 0.75, 0.0, 0.1709], ["Ga", 0.5, 0.75, 0.1709], ["Ga", 0.75, 0.5, 0.1709], ["As", 0.125, 0.125, 0.1282], ["As", 0.375, 0.375, 0.1282], ["As", 0.125, 0.625, 0.1282], ["As", 0.375, 0.875, 0.1282], ["As", 0.625, 0.125, 0.1282], ["As", 0.875, 0.375, 0.1282], ["As", 0.625, 0.625, 0.1282], ["As", 0.875, 0.875, 0.1282], ["Ga", 0.9989, 0.0038, 0.088], ["Ga", 0.251, 0.2504, 0.0828], ["Ga", 0.0112, 0.4952, 0.0837], ["Ga", 0.2466, 0.7524, 0.0851], ["Ga", 0.4961, 0.0025, 0.0859], ["Ga", 0.743, 0.2553, 0.0878], ["Ga", 0.4979, 0.5023, 0.083], ["Ga", 0.7495, 0.7461, 0.0859], ["As", 0.1318, 0.3719, 0.0355], ["As", 0.3776, 0.1244, 0.0391], ["As", 0.1206, 0.8876, 0.0435], ["As", 0.3752, 0.6383, 0.0405], ["As", 0.6286, 0.3675, 0.0387], ["As", 0.8659, 0.1253, 0.0485], ["As", 0.6135, 0.8676, 0.0458], ["As", 0.8863, 0.6293, 0.0426], ["Ga", 0.9632, 0.2535, 0.0018], ["Ga", 0.2558, 0.9919, 0.996], ["Ga", 0.9749, 0.7888, 0.0006], ["Ga", 0.275, 0.5101, 0.9926], ["Ga", 0.5403, 0.2037, 0.9965], ["Ga", 0.7456, 0.9906, 0.0089], ["Ga", 0.4657, 0.8004, 0.9953], ["Ga", 0.7841, 0.4791, 0.0035], ["O", 0.7681, 0.603, 0.8282], ["O", 0.1633, 0.806, 0.7324], ["Mg", 0.9905, 0.3301, 0.5652], ["O", 0.9572, 0.1599, 0.9563], ["Mg", 0.8452, 0.54, 0.6873], ["O", 0.5447, 0.5837, 0.8923], ["Mg", 0.3612, 0.3306, 0.9279], ["O", 0.7417, 0.9087, 0.8437], ["Mg", 0.6339, 0.0966, 0.5847], ["Mg", 0.3878, 0.2162, 0.7395], ["Mg", 0.3415, 0.0326, 0.6673], ["O", 0.0518, 0.8107, 0.9514], ["Mg", 0.9391, 0.6027, 0.8446], ["N", 0.9781, 0.7161, 0.5313], ["Mg", 0.4022, 0.5268, 0.8653], ["O", 0.4627, 0.029, 0.8816], ["O", 0.6254, 0.6698, 0.451], ["O", 0.346, 0.2915, 0.4749], ["Mg", 0.8744, 0.1957, 0.6232], ["O", 0.9337, 0.0816, 0.4854], ["Mg", 0.4873, 0.9901, 0.7486], ["Mg", 0.5804, 0.0784, 0.923], ["Mg", 0.1312, 0.3896, 0.7332], ["Mg", 0.2202, 0.9598, 0.7588], ["Mg", 0.7268, 0.3176, 0.5344], ["Mg", 0.3844, 0.4759, 0.7537], ["N", 0.6361, 0.1338, 0.4531], ["Mg", 0.1684, 0.5764, 0.8036], ["Mg", 0.5975, 0.8518, 0.5625], ["Mg", 0.25, 0.7348, 0.6235], ["Mg", 0.0575, 0.4028, 0.6525], ["Mg", 0.5844, 0.2677, 0.6874], ["O", 0.558, 0.743, 0.9531], ["O", 0.3492, 0.0789, 0.7767], ["Mg", 0.9607, 0.0771, 0.7653], ["Mg", 0.08, 0.8202, 0.5678], ["Mg", 0.0985, 0.1888, 0.9246], ["O", 0.5054, 0.4959, 0.5615], ["O", 0.2305, 0.959, 0.8635], ["Mg", 0.8127, 0.6301, 0.7697], ["Mg", 0.0936, 0.05, 0.5238], ["Mg", 0.8608, 0.3409, 0.7391], ["O", 0.9139, 0.6886, 0.7095], ["Mg", 0.173, 0.1965, 0.7873], ["Mg", 0.4714, 0.7407, 0.9001], ["Mg", 0.219, 0.748, 0.9492], ["Mg", 0.9942, 0.2582, 0.4808], ["O", 0.3261, 0.849, 0.6599], ["O", 0.2578, 0.5627, 0.5252], ["Mg", 0.8258, 0.0459, 0.8632], ["O", 0.9668, 0.4262, 0.7003], ["N", 0.5716, 0.2232, 0.5405], ["Mg", 0.8647, 0.0738, 0.5426], ["O", 0.7722, 0.4904, 0.5342], ["N", 0.3049, 0.3286, 0.5754], ["Mg", 0.4733, 0.5485, 0.6152], ["Mg", 0.0795, 0.049, 0.8521], ["O", 0.844, 0.2314, 0.5662], ["Mg", 0.5491, 0.5563, 0.9495], ["Mg", 0.9529, 0.7212, 0.6535], ["Mg", 0.6386, 0.5017, 0.8498], ["Mg", 0.8408, 0.476, 0.4823], ["Mg", 0.3475, 0.348, 0.8251], ["O", 0.1177, 0.9324, 0.4785], ["Mg", 0.7342, 0.7436, 0.9531], ["O", 0.0832, 0.8113, 0.6329], ["O", 0.1821, 0.3366, 0.927], ["Mg", 0.3157, 0.9798, 0.914], ["Mg", 0.7807, 0.0033, 0.4714], ["O", 0.6063, 0.038, 0.7865], ["O", 0.7174, 0.5159, 0.7256], ["O", 0.5257, 0.4571, 0.4788], ["Mg", 0.9537, 0.9467, 0.6258], ["Mg", 0.2727, 0.2278, 0.5233], ["N", 0.5127, 0.9593, 0.606], ["Mg", 0.3914, 0.4569, 0.5186], ["O", 0.0123, 0.2623, 0.7651], ["O", 0.1658, 0.58, 0.9571], ["O", 0.0907, 0.2256, 0.5329], ["O", 0.1817, 0.0523, 0.9484], ["Mg", 0.222, 0.7913, 0.851], ["Mg", 0.3265, 0.3836, 0.6457], ["Mg", 0.1216, 0.1535, 0.6679], ["O", 0.7098, 0.1503, 0.8933], ["N", 0.7165, 0.9739, 0.5324], ["O", 0.573, 0.6611, 0.6442], ["Mg", 0.8872, 0.5889, 0.569], ["Mg", 0.7544, 0.9365, 0.7846], ["O", 0.9916, 0.5931, 0.7886], ["O", 0.8399, 0.105, 0.806], ["O", 0.8986, 0.3888, 0.9736], ["O", 0.1932, 0.3247, 0.6787], ["O", 0.2553, 0.8143, 0.5697], ["O", 0.6377, 0.0753, 0.979], ["O", 0.9905, 0.9762, 0.5675], ["O", 0.8407, 0.8809, 0.9788], ["Mg", 0.3347, 0.7137, 0.5303], ["Mg", 0.574, 0.957, 0.84], ["O", 0.6028, 0.8802, 0.6928], ["Mg", 0.622, 0.5967, 0.5366], ["Mg", 0.2965, 0.9469, 0.4877], ["Mg", 0.4931, 0.815, 0.6505], ["O", 0.2033, 0.5517, 0.7442], ["Mg", 0.8181, 0.5311, 0.9132], ["O", 0.959, 0.0854, 0.6598], ["Mg", 0.7949, 0.8338, 0.7082], ["Mg", 0.1815, 0.2101, 0.5919], ["O", 0.4416, 0.353, 0.8758], ["O", 0.7616, 0.34, 0.7911], ["O", 0.7157, 0.1237, 0.639], ["O", 0.5079, 0.3444, 0.7357], ["Mg", 0.707, 0.7463, 0.855], ["Mg", 0.9026, 0.2644, 0.819], ["O", 0.8302, 0.8413, 0.6472], ["Mg", 0.0001, 0.9872, 0.9467], ["O", 0.1107, 0.6574, 0.4508], ["O", 0.2917, 0.5654, 0.6236], ["Mg", 0.1556, 0.5856, 0.8928], ["Mg", 0.7041, 0.1777, 0.7759], ["O", 0.2706, 0.0549, 0.5329], ["O", 0.7426, 0.2242, 0.7174], ["O", 0.4359, 0.8303, 0.76], ["O", 0.3265, 0.7794, 0.4729], ["Mg", 0.3085, 0.7121, 0.7422], ["O", 0.7206, 0.7747, 0.7593], ["O", 0.3005, 0.6995, 0.897], ["N", 0.9922, 0.2226, 0.8711], ["O", 0.4993, 0.2279, 0.9432], ["Mg", 0.5236, 0.2816, 0.4816], ["N", 0.3433, 0.8763, 0.9668], ["N", 0.507, 0.3901, 0.6467], ["O", 0.4032, 0.4656, 0.9626], ["O", 0.4554, 0.6149, 0.7237], ["Mg", 0.8464, 0.2594, 0.9089], ["Mg", 0.4881, 0.3292, 0.5841], ["Mg", 0.1306, 0.3395, 0.8678], ["Mg", 0.5906, 0.0199, 0.6596], ["O", 0.2399, 0.2169, 0.8423], ["O", 0.4706, 0.9656, 0.4734], ["O", 0.5336, 0.7913, 0.8488], ["O", 0.1028, 0.037, 0.7929], ["Mg", 0.2184, 0.4862, 0.5767], ["O", 0.9889, 0.5039, 0.8959], ["Mg", 0.5037, 0.79, 0.4738], ["Mg", 0.5954, 0.2915, 0.8942], ["Mg", 0.9648, 0.7992, 0.8974], ["O", 0.2764, 0.3272, 0.767], ["O", 0.2345, 0.0799, 0.624], ["Mg", 0.5764, 0.0665, 0.5087], ["Mg", 0.3388, 0.0745, 0.8377], ["O", 0.9649, 0.9691, 0.8894], ["O", 0.813, 0.3096, 0.4747], ["O", 0.0095, 0.4503, 0.4762], ["O", 0.7205, 0.5666, 0.9625], ["Mg", 0.166, 0.8856, 0.6815], ["Mg", 0.6221, 0.4327, 0.7694], ["Mg", 0.3296, 0.9764, 0.5845], ["Mg", 0.0544, 0.4461, 0.9479], ["O", 0.5063, 0.739, 0.529], ["Mg", 0.8132, 0.0883, 0.6914], ["O", 0.0336, 0.2712, 0.6181], ["O", 0.2813, 0.7052, 0.8052], ["Mg", 0.5667, 0.7531, 0.7322], ["Mg", 0.8236, 0.8154, 0.5305], ["O", 0.1267, 0.1741, 0.4498], ["O", 0.4756, 0.1092, 0.6969], ["O", 0.8388, 0.8362, 0.4638], ["O", 0.8161, 0.7094, 0.9024], ["Mg", 0.4544, 0.7044, 0.8057], ["Mg", 0.7287, 0.711, 0.6245], ["Mg", 0.0601, 0.6676, 0.7405], ["N", 0.4876, 0.5069, 0.8079], ["O", 0.0705, 0.7108, 0.8622], ["Mg", 0.0122, 0.7897, 0.4767], ["O", 0.2258, 0.4782, 0.8497], ["O", 0.7307, 0.397, 0.8912], ["O", 0.2029, 0.0424, 0.7049], ["O", 0.7229, 0.7201, 0.5662], ["O", 0.8612, 0.5918, 0.6302], ["Mg", 0.562, 0.5212, 0.6892], ["O", 0.8498, 0.9797, 0.7343], ["O", 0.0426, 0.4911, 0.5693], ["Mg", 0.0867, 0.5731, 0.5145]]}, "structure_after_r2scan": {"lattice_angstrom": [[11.336, 0.0, 0.0], [0.0, 11.336, 0.0], [0.0, 0.0, 33.166]], "sites_fractional": [["Ga", 0.0326, 0.0274, 0.4387], ["Ga", 0.2494, 0.2471, 0.4301], ["Ga", 0.0331, 0.5174, 0.4257], ["Ga", 0.2321, 0.73, 0.4271], ["Ga", 0.5212, 0.0279, 0.4237], ["Ga", 0.7373, 0.2317, 0.4289], ["Ga", 0.5366, 0.5276, 0.4294], ["Ga", 0.7428, 0.7468, 0.4247], ["As", 0.1389, 0.3796, 0.3843], ["As", 0.3724, 0.1282, 0.3842], ["As", 0.1258, 0.8807, 0.3865], ["As", 0.3787, 0.621, 0.387], ["As", 0.633, 0.3794, 0.3857], ["As", 0.883, 0.1224, 0.3876], ["As", 0.6268, 0.8802, 0.3825], ["As", 0.8753, 0.6189, 0.3861], ["Ga", 0.0014, 0.2515, 0.3435], ["Ga", 0.2493, 0.9986, 0.3417], ["Ga", 0.0022, 0.7541, 0.3432], ["Ga", 0.2569, 0.5035, 0.3408], ["Ga", 0.5013, 0.255, 0.3427], ["Ga", 0.7569, 0.0055, 0.3418], ["Ga", 0.4983, 0.7503, 0.3424], ["Ga", 0.752, 0.4994, 0.341], ["As", 0.125, 0.125, 0.2991], ["As", 0.375, 0.375, 0.2991], ["As", 0.125, 0.625, 0.2991], ["As", 0.375, 0.875, 0.2991], ["As", 0.625, 0.125, 0.2991], ["As", 0.875, 0.375, 0.2991], ["As", 0.625, 0.625, 0.2991], ["As", 0.875, 0.875, 0.2991], ["Ga", 0.0, 0.0, 0.2564], ["Ga", 0.25, 0.25, 0.2564], ["Ga", 0.0, 0.5, 0.2564], ["Ga", 0.25, 0.75, 0.2564], ["Ga", 0.5, 0.0, 0.2564], ["Ga", 0.75, 0.25, 0.2564], ["Ga", 0.5, 0.5, 0.2564], ["Ga", 0.75, 0.75, 0.2564], ["As", 0.125, 0.375, 0.2136], ["As", 0.375, 0.125, 0.2136], ["As", 0.125, 0.875, 0.2136], ["As", 0.375, 0.625, 0.2136], ["As", 0.625, 0.375, 0.2136], ["As", 0.875, 0.125, 0.2136], ["As", 0.625, 0.875, 0.2136], ["As", 0.875, 0.625, 0.2136], ["Ga", 0.0, 0.25, 0.1709], ["Ga", 0.25, 0.0, 0.1709], ["Ga", 0.0, 0.75, 0.1709], ["Ga", 0.25, 0.5, 0.1709], ["Ga", 0.5, 0.25, 0.1709], ["Ga", 0.75, 0.0, 0.1709], ["Ga", 0.5, 0.75, 0.1709], ["Ga", 0.75, 0.5, 0.1709], ["As", 0.125, 0.125, 0.1282], ["As", 0.375, 0.375, 0.1282], ["As", 0.125, 0.625, 0.1282], ["As", 0.375, 0.875, 0.1282], ["As", 0.625, 0.125, 0.1282], ["As", 0.875, 0.375, 0.1282], ["As", 0.625, 0.625, 0.1282], ["As", 0.875, 0.875, 0.1282], ["Ga", 0.9991, 0.0028, 0.0877], ["Ga", 0.2514, 0.249, 0.0827], ["Ga", 0.0111, 0.4944, 0.0832], ["Ga", 0.2468, 0.7512, 0.0847], ["Ga", 0.4955, 0.0017, 0.0855], ["Ga", 0.743, 0.2544, 0.0874], ["Ga", 0.4976, 0.5013, 0.0824], ["Ga", 0.7486, 0.746, 0.0856], ["As", 0.1285, 0.3665, 0.0358], ["As", 0.3731, 0.1195, 0.0389], ["As", 0.1164, 0.8827, 0.0433], ["As", 0.372, 0.6335, 0.0398], ["As", 0.624, 0.3634, 0.0386], ["As", 0.863, 0.1208, 0.0486], ["As", 0.6092, 0.8629, 0.0456], ["As", 0.8819, 0.6261, 0.0426], ["Ga", 0.9584, 0.2483, 0.0014], ["Ga", 0.2485, 0.9864, 0.9956], ["Ga", 0.9693, 0.7832, 0.0002], ["Ga", 0.2674, 0.5019, 0.9928], ["Ga", 0.5343, 0.199, 0.9961], ["Ga", 0.7412, 0.9876, 0.009], ["Ga", 0.4596, 0.7938, 0.9946], ["Ga", 0.7791, 0.4753, 0.0037], ["O", 0.7613, 0.593, 0.829], ["O", 0.1517, 0.7913, 0.7314], ["Mg", 0.9768, 0.3196, 0.5647], ["O", 0.9479, 0.1536, 0.9565], ["Mg", 0.8342, 0.5274, 0.6863], ["O", 0.5342, 0.572, 0.8919], ["Mg", 0.3505, 0.3218, 0.9274], ["O", 0.7322, 0.8984, 0.8431], ["Mg", 0.6189, 0.0849, 0.5835], ["Mg", 0.377, 0.2035, 0.7383], ["Mg", 0.3273, 0.0198, 0.6665], ["O", 0.044, 0.803, 0.9509], ["Mg", 0.933, 0.5896, 0.8433], ["N", 0.9659, 0.7062, 0.5302], ["Mg", 0.3943, 0.5136, 0.8633], ["O", 0.4537, 0.018, 0.8816], ["O", 0.6166, 0.665, 0.4495], ["O", 0.3356, 0.287, 0.4762], ["Mg", 0.8596, 0.1865, 0.623], ["O", 0.9234, 0.0738, 0.4846], ["Mg", 0.4744, 0.9783, 0.7484], ["Mg", 0.5712, 0.069, 0.9231], ["Mg", 0.1217, 0.376, 0.7326], ["Mg", 0.2076, 0.9449, 0.7579], ["Mg", 0.7134, 0.3085, 0.5343], ["Mg", 0.375, 0.4626, 0.7521], ["N", 0.6271, 0.1264, 0.452], ["Mg", 0.1604, 0.5653, 0.8023], ["Mg", 0.5858, 0.8417, 0.5613], ["Mg", 0.2366, 0.7226, 0.6222], ["Mg", 0.049, 0.3906, 0.6522], ["Mg", 0.5735, 0.2553, 0.6859], ["O", 0.5501, 0.7356, 0.9525], ["O", 0.336, 0.0666, 0.7759], ["Mg", 0.9507, 0.0637, 0.7636], ["Mg", 0.0674, 0.8101, 0.5668], ["Mg", 0.0877, 0.1797, 0.9236], ["O", 0.489, 0.4857, 0.5594], ["O", 0.2201, 0.9486, 0.8636], ["Mg", 0.8019, 0.618, 0.769], ["Mg", 0.0828, 0.041, 0.5227], ["Mg", 0.8494, 0.3282, 0.7376], ["O", 0.9015, 0.6758, 0.7087], ["Mg", 0.1645, 0.181, 0.786], ["Mg", 0.4618, 0.7294, 0.8992], ["Mg", 0.2111, 0.7404, 0.9494], ["Mg", 0.9853, 0.2499, 0.4802], ["O", 0.3132, 0.8364, 0.6588], ["O", 0.246, 0.5505, 0.5233], ["Mg", 0.8161, 0.0361, 0.862], ["O", 0.9568, 0.4148, 0.6996], ["N", 0.5578, 0.2132, 0.5391], ["Mg", 0.8528, 0.0646, 0.5419], ["O", 0.7591, 0.4813, 0.5337], ["N", 0.2907, 0.3136, 0.5782], ["Mg", 0.4574, 0.5362, 0.6138], ["Mg", 0.0692, 0.0389, 0.8513], ["O", 0.8306, 0.2213, 0.5657], ["Mg", 0.5415, 0.5463, 0.9489], ["Mg", 0.9398, 0.7095, 0.6527], ["Mg", 0.6296, 0.4916, 0.8484], ["Mg", 0.828, 0.4669, 0.4818], ["Mg", 0.3369, 0.3339, 0.8239], ["O", 0.1067, 0.9241, 0.4774], ["Mg", 0.726, 0.7372, 0.9537], ["O", 0.0701, 0.7996, 0.6319], ["O", 0.1712, 0.3278, 0.9266], ["Mg", 0.306, 0.9705, 0.9137], ["Mg", 0.7699, 0.9954, 0.4706], ["O", 0.5946, 0.0267, 0.7861], ["O", 0.7059, 0.5025, 0.7241], ["O", 0.5187, 0.4484, 0.4764], ["Mg", 0.9409, 0.9355, 0.6248], ["Mg", 0.2673, 0.2175, 0.5252], ["N", 0.4994, 0.9471, 0.6048], ["Mg", 0.3812, 0.4489, 0.5143], ["O", 0.0027, 0.2478, 0.7636], ["O", 0.1579, 0.5721, 0.9578], ["O", 0.0797, 0.2159, 0.5327], ["O", 0.1731, 0.0453, 0.9486], ["Mg", 0.2119, 0.7815, 0.8502], ["Mg", 0.3153, 0.363, 0.6432], ["Mg", 0.1077, 0.1399, 0.668], ["O", 0.6996, 0.1402, 0.8925], ["N", 0.7045, 0.9645, 0.5312], ["O", 0.5595, 0.6485, 0.6421], ["Mg", 0.8759, 0.5792, 0.568], ["Mg", 0.7439, 0.9244, 0.7838], ["O", 0.9828, 0.58, 0.7874], ["O", 0.8301, 0.0921, 0.8044], ["O", 0.8952, 0.3855, 0.9759], ["O", 0.1825, 0.3091, 0.6781], ["O", 0.2424, 0.8021, 0.5686], ["O", 0.6326, 0.0718, 0.9794], ["O", 0.9793, 0.9665, 0.5666], ["O", 0.8361, 0.8774, 0.9792], ["Mg", 0.323, 0.7026, 0.5292], ["Mg", 0.5647, 0.9459, 0.8397], ["O", 0.5933, 0.8653, 0.691], ["Mg", 0.6097, 0.5873, 0.5367], ["Mg", 0.2854, 0.9387, 0.4861], ["Mg", 0.4801, 0.8022, 0.6488], ["O", 0.1937, 0.539, 0.7431], ["Mg", 0.8066, 0.5257, 0.9117], ["O", 0.9452, 0.074, 0.6588], ["Mg", 0.7809, 0.8205, 0.7071], ["Mg", 0.1637, 0.1959, 0.5918], ["O", 0.4299, 0.3409, 0.8751], ["O", 0.7511, 0.3279, 0.7899], ["O", 0.7016, 0.1118, 0.638], ["O", 0.4972, 0.33, 0.7345], ["Mg", 0.6985, 0.7368, 0.8547], ["Mg", 0.8948, 0.2512, 0.8168], ["O", 0.818, 0.8294, 0.6461], ["Mg", 0.9871, 0.9794, 0.9468], ["O", 0.1002, 0.6518, 0.4493], ["O", 0.2777, 0.5542, 0.6218], ["Mg", 0.147, 0.5777, 0.892], ["Mg", 0.6937, 0.1652, 0.7746], ["O", 0.2607, 0.0438, 0.532], ["O", 0.7321, 0.2105, 0.7162], ["O", 0.4246, 0.8177, 0.7587], ["O", 0.3156, 0.7708, 0.4724], ["Mg", 0.2983, 0.6987, 0.741], ["O", 0.7081, 0.7618, 0.7589], ["O", 0.2897, 0.6931, 0.8973], ["N", 0.9819, 0.212, 0.8697], ["O", 0.4901, 0.2198, 0.9431], ["Mg", 0.5149, 0.2726, 0.4801], ["N", 0.3357, 0.8698, 0.9674], ["N", 0.4964, 0.3775, 0.645], ["O", 0.3952, 0.4562, 0.9628], ["O", 0.4446, 0.6019, 0.7223], ["Mg", 0.8359, 0.2512, 0.906], ["Mg", 0.475, 0.319, 0.5825], ["Mg", 0.1209, 0.3281, 0.8666], ["Mg", 0.5769, 0.0065, 0.6584], ["O", 0.2292, 0.2039, 0.8415], ["O", 0.4598, 0.9573, 0.4713], ["O", 0.5241, 0.7796, 0.848], ["O", 0.0908, 0.0223, 0.7923], ["Mg", 0.2076, 0.4725, 0.575], ["O", 0.9785, 0.4974, 0.8961], ["Mg", 0.4926, 0.7813, 0.4726], ["Mg", 0.5847, 0.2816, 0.8933], ["Mg", 0.9556, 0.7907, 0.8964], ["O", 0.266, 0.3143, 0.7662], ["O", 0.2189, 0.0655, 0.6233], ["Mg", 0.5648, 0.0571, 0.5074], ["Mg", 0.3282, 0.0619, 0.837], ["O", 0.9549, 0.961, 0.8895], ["O", 0.8028, 0.3001, 0.4752], ["O", 0.9969, 0.4432, 0.4745], ["O", 0.7131, 0.5596, 0.9627], ["Mg", 0.1536, 0.8716, 0.6807], ["Mg", 0.6109, 0.4189, 0.7678], ["Mg", 0.3173, 0.9635, 0.5838], ["Mg", 0.0459, 0.4398, 0.9473], ["O", 0.4951, 0.7289, 0.5277], ["Mg", 0.7998, 0.0733, 0.6902], ["O", 0.0183, 0.2614, 0.6178], ["O", 0.2728, 0.6938, 0.8049], ["Mg", 0.555, 0.7407, 0.7309], ["Mg", 0.8116, 0.806, 0.5296], ["O", 0.1175, 0.1671, 0.449], ["O", 0.4629, 0.0948, 0.6961], ["O", 0.8295, 0.8294, 0.4632], ["O", 0.8056, 0.7047, 0.9032], ["Mg", 0.446, 0.6929, 0.8045], ["Mg", 0.7158, 0.6995, 0.6234], ["Mg", 0.0491, 0.6528, 0.7387], ["N", 0.4794, 0.4956, 0.8066], ["O", 0.0602, 0.7013, 0.8613], ["Mg", 0.0013, 0.7817, 0.4759], ["O", 0.2162, 0.4675, 0.8491], ["O", 0.7199, 0.3881, 0.8914], ["O", 0.1892, 0.028, 0.7045], ["O", 0.7112, 0.7107, 0.5652], ["O", 0.8489, 0.5804, 0.6292], ["Mg", 0.5501, 0.5091, 0.6872], ["O", 0.8381, 0.9656, 0.7331], ["O", 0.0309, 0.4798, 0.5673], ["Mg", 0.0743, 0.5636, 0.5137]]}, "definitions": "The barrier for holes is the channel's valence edge less the insulator's, and that for electrons is the insulator's conduction edge less the channel's. By our own rule, the glass's valence edge passes over one filled level for every 20 anions, which in oxides usually puts it 0.2 to 0.7 eV under the highest, and with nitrogen can put it further. Its conduction edge passes over up to as many empty levels that are spread over fewer than ten atoms.", "run_times": ["r²SCAN and HSE06 on the channel's crystal in our DFT code (8 atoms): 46 s on 16 vCPUs (Intel Xeon).", "melt, quench and vibrations of the glass with PET-MAD, 6 runs (133 atoms): 2,557 to 3,021 s each on 4 vCPUs (AMD EPYC).", "r²SCAN relaxation of the glass in our DFT code, 6 runs (133 atoms): 213 to 528 s each on 16 vCPUs (AMD EPYC).", "levels of the glass in our DFT code, once with HSE06 and twice with dielectric-dependent PBE0, 6 runs (133 atoms): 305 to 602 s each on 16 vCPUs (AMD EPYC).", "melt and quench of the insulator on the channel with PET-MAD, 10 runs (271 atoms): 662 to 1,746 s each on 16 vCPUs (AMD EPYC, Intel Xeon).", "r²SCAN relaxation of the stack in our DFT code, 10 runs (271 atoms): 202 to 1,113 s each on 16 vCPUs (AMD EPYC, Intel Xeon)."]}